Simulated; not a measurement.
{"formula": "GdPt4In", "space_group": "F-43m", "property": "Mössbauer parameters", "of": {"nucleus": "155Gd"}, "method": {"name": "r²SCAN", "program": "dft", "known_error": "In our tests its isomer shifts missed 17 measured ones by 0.02 mm/s on average, of a range of 0.7."}, "notes": ["The parameters are for atoms at rest. Velocities are for the γ ray of 86.5 keV.", "The isomer shift is against a source in SmPd₃, from the density at the nucleus by a straight line that is fitted to the measured shifts of 17 sites. Thirteen of those sites are in closely related silicides, and none is in an oxide.", "The values leave out spin–orbit coupling.", "The remaining notes are on the crystal's structure and ground state.", "r²SCAN can choose the wrong magnetic order in a metal."], "caution": "The crystal's structure or ground state is in some doubt; see the notes after the results.", "values": {"sites": {"Gd": {"isomer_shift_mm_per_s": 0.49, "quadrupole_coupling_mm_per_s": 0}}}, "structure": {"cell": {"a": 7.606}, "sites": [["Gd", "4a", 0, 0, 0], ["Pt", "16e", 0.6245, 0.6245, 0.6245], ["In", "4c", 0.25, 0.25, 0.25]], "relaxed_in": "r²SCAN", "starting_structure": "a calculated one from the Materials Project"}, "ground_state": {"method": "r²SCAN", "program": "dft", "energy_above_hull_meV_per_atom": 9, "magnetic_order": "ferromagnetic", "kind_of_order_is_decided_in_this_method": false}, "notes_on_the_results": {"notes": ["No hyperfine field is given, since in our tests at Eu and Gd its contact part was 3 to 8 times the whole measured field.", "The remaining notes are on the crystal's structure and ground state.", "The magnetic order is undecided, since the lowest states are too close to rank with confidence."]}, "run_times": {"this_property": ["r²SCAN single point with electric field gradients, 2 runs (6 atoms, 15×15×15 k-mesh, spin-polarised): 79 s to 6.3 min each on 16 vCPUs.", "r²SCAN single point with electric field gradients (6 atoms, 12×12×12 k-mesh, spin-polarised): 3.8 min on 4 vCPUs (AMD EPYC).", "Together these used 2.3 vCPU-hours."]}}